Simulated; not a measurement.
{"formula": "NaCa2SbBr8", "space_group": "P2/m", "property": "spin–orbit splittings at the band edges", "method": {"name": "r²SCAN with spin–orbit coupling", "program": "dft", "known_error": "In our tests on 11 semiconductors with no atom heavier than tellurium, r²SCAN's split-off energies were typically 5% under the measured ones (in Carrier and Wei, arXiv:cond-mat/0403409), while its gaps are usually too narrow, and its spin splittings have had only one test against measurement (Sakano et al., arXiv:1205.3005)."}, "notes": ["The bands, and so the gap, were made self-consistent with spin–orbit coupling, with no atom moved.", "The crystal has an inversion, which with time reversal keeps every level twofold, so no band's spins are split.", "Coordinates of k are in the reciprocal axes of the conventional cell.", "The remaining notes are on the crystal's structure and ground state.", "The gap of a halide in r²SCAN+rVV10 is typically 25 to 35% too narrow, by our tests."], "values": {"r²SCAN_gap_without_the_coupling_eV": 2.7, "r²SCAN_gap_with_the_coupling_eV": 2.6, "valence_top_at": "zone-boundary point k = (0.5, 0.5, 0)", "conduction_bottom_at": "zone-boundary point k = (0.5, 0.5, 0)", "valence_spin_splitting_meV": 0, "valence_spin_splitting_coefficient_α_eV_Å": 0, "conduction_spin_splitting_meV": 0, "conduction_spin_splitting_coefficient_α_eV_Å": 0}, "structure": {"cell": {"a": 6.457, "b": 8.582, "c": 6.865, "beta": 90.24}, "sites": [["Na", "1a", 0, 0, 0], ["Ca", "2l", 0.5, 0.2424, 0.5], ["Sb", "1b", 0, 0.5, 0], ["Br", "2m", 0.2574, 0, 0.3414], ["Br", "2n", 0.2482, 0.5, 0.3449], ["Br", "4o", 0.2447, 0.2612, 0.8468]], "relaxed_in": "r²SCAN+rVV10", "starting_structure": "a calculated one from the Alexandria database"}, "ground_state": {"method": "r²SCAN+rVV10", "program": "dft", "energy_above_hull_meV_per_atom": 34, "magnetic_order": "none"}, "notes_on_the_results": {"notes": ["Without the coupling, neither edge is a threefold level that lies clear of the other bands, so no split-off energy is given."]}, "run_times": {"this_property": ["r²SCAN single point, 2 runs (12 atoms): 15 s (36 k-points) and 30 s (96 k-points) on 4 vCPUs (Intel Xeon).", "r²SCAN single point with band energies (12 atoms, 36 k-points, bands at 69 k-points): 6 s on 16 vCPUs (AMD EPYC).", "r²SCAN single point with band energies (12 atoms, 36 k-points, bands at 5 k-points): 14 s on 4 vCPUs (Intel Xeon).", "r²SCAN+SOC single point with band energies (12 atoms, 36 k-points, with a search for the band edges over many further k-points): 24 s on 16 vCPUs (Intel Xeon).", "Together these used 12 vCPU-minutes."]}}